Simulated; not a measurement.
{"step": "cyclo[CH2CH2CHCHCH2CHCHCH]* + O* → cyclo[CH2CHCHCH2CHCHCHCH]* + OH*", "face": "Cu(111)", "about": "Part of a network of reactions for the thermal atomic layer deposition of Cu on itself. The slab was cut from the crystal at rev-vdW-DF2's lattice (a = 3.608 Å), and is 6.2 Å thick, with its lowest 50% of atoms held. In rev-vdW-DF2's tests of this slab with Cl, CO and an adatom, a finer k-mesh than the energies' moved an energy of adsorption by up to 0.02 eV (1.4%), a wider cell (where the site was the same) by 0.03 eV (2.2%), and more held layers by 0.04 eV (3.0%), where the percentages are of those energies' mean size.", "method": "Plane-wave PAW DFT in our DFT code. rev-vdW-DF2 made the structures and vibrations, from starts that learned potentials proposed, and r²SCAN+rVV10, optB88-vdW and RPBE are single points on those structures. optB88-vdW is close kin to rev-vdW-DF2, so their agreement shows little, and RPBE has no dispersion, so it binds large fragments too weakly. A star marks what is adsorbed. Each fragment is alone in its cell on a clean face, where a film that grows is crowded and rough. Energies are electronic, with no zero-point energy unless they say so. The slab is Cu64, with its lowest 32 atoms held, in a cell of 0.90 nm² by 25 Å, with a dipole correction. Its k-mesh is 2×2 shifted for structures and 4×4 shifted for energies, which are extrapolated from a Gaussian smearing of 0.2 eV. Each energy had a search for lower electronic states. rev-vdW-DF2's also tested for a magnet, and the other methods have spin only where it found one. Wavenumbers are with the slab held still, so by the reduced mass the stretch of a bond to one of its atoms is too low, by up to about half where that atom is much the lighter. Reactants and products are each at their lowest found, and apart, from runs that aren't among those timed here. Atoms count as bonded within 1.22 times the sum of their covalent radii plus 0.1 Å, and hollows of different stacking aren't told apart.", "search": "The learned potential PET-MAD began 18 scans and 40 guesses with the bonds half made, and refined the lowest, which it also tried at 24 other places. Another learned potential climbed from 32 copies of the lowest tops. DFT tried 4 of the lowest paths, and a lower one may exist. Moves between sites and conformers are taken to be faster than the step. One calculator jumped between all these structures, which is the likely cause of any warning on its trajectory's energy.", "known_errors": ["Against 15 barriers of small molecules on Ru, Rh, Ir and NiAl, derived from measurements (three are those of functionals that match molecular beams, one of them RPBE), the mean absolute error was 0.41 eV (46% of the mean size) in rev-vdW-DF2, 0.50 (55%) in r²SCAN+rVV10, 0.35 (39%) in optB88-vdW and 0.16 (18%) in RPBE. On average rev-vdW-DF2 put the 7 from the gas 0.56 eV (77%) too low, the 5 splittings on the surface 0.29 eV (31%) too low and the 3 recombinations 0.28 eV (22%) too high. In rev-vdW-DF2, 29 differences between them of over 0.2 eV (0.87 on average) were 58% off, and 86% had the right sign. So rev-vdW-DF2 missed our pass mark (0.2 eV and 25%, with differences under 50% off and 85% right in sign). RPBE met it. Trends between faces are barely tested. No measured case had a halogen, a precursor or a large ligand, or was on Mo or a silicide.", "A random 162 steps were searched again on PET-MAD alone, about three times as hard and from another seed. In rev-vdW-DF2 its top was over 0.1 eV lower (about 14% of a typical barrier) in 24, and that much higher in 11. Only 10 of the lower ones were converged saddles that lead to the products, and those were at most 0.5 eV lower.", "As a test of the program alone, VASP made r²SCAN+rVV10 single points on the same structures for 1099 steps of smaller fragments without spin. Its barriers differed from our DFT code's by a mean 0.004 eV (0.6% of their mean size), and by at most 0.03."], "outcome": "The top is a saddle that was converged on DFT's forces, with a negative curvature along its mode. DFT relaxations from its two sides gave the structures before and after it. Those could stop at 0.05 eV/Å, so either may be a shelf and no true minimum.", "top_above_the_reactants_eV": {"rev-vdW-DF2": 0.56, "r²SCAN+rVV10": 0.62, "optB88-vdW": 0.57, "RPBE": 0.81, "range": "0.25 eV, 39% of their mean size (0.06 eV without RPBE)"}, "reaction_energy_eV": {"rev-vdW-DF2": -0.23, "r²SCAN+rVV10": -0.41, "optB88-vdW": -0.13, "RPBE": 0.32, "range": "0.73 eV, 268% of their mean size (0.28 eV without RPBE)", "signs": "differ, but only by RPBE's"}, "rates": {"about": "By transition-state theory, at kT/h over the highest in free energy of the top and the two sides, with no tunnelling, diffusion or count of equivalent paths. Where two fragments meet, a constant is per site, and is to be multiplied by both coverages. The adsorbate's atoms vibrate harmonically on a rigid slab, with imaginary modes and those under 50 cm⁻¹ raised to that, which understates the entropy of what is loosely bound.", "°C": [200, 300, 400], "forward": {"rev-vdW-DF2_zero_point_change_to_the_top_eV": -0.16, "rev-vdW-DF2_prefactor_over_the_top_at_300_°C_per_s": "4.5e+12", "log10_rate_constant_per_s": {"rev-vdW-DF2": [8.4, 9.2, 9.8], "r²SCAN+rVV10": [7.7, 8.6, 9.3], "optB88-vdW": [8.2, 9.1, 9.6], "RPBE": [5.7, 7.0, 7.8], "range": [2.7, 2.2, 2.0], "range_without_RPBE": [0.7, 0.6, 0.5]}}, "backward": {"rev-vdW-DF2_zero_point_change_to_the_top_eV": -0.11, "rev-vdW-DF2_prefactor_over_the_top_at_300_°C_per_s": "3.6e+12", "log10_rate_constant_per_s": {"rev-vdW-DF2": [5.3, 6.6, 7.5], "r²SCAN+rVV10": [2.7, 4.4, 5.6], "optB88-vdW": [6.2, 7.3, 8.1], "RPBE": [8.5, 9.2, 9.7], "range": [5.8, 4.8, 4.1], "range_without_RPBE": [3.5, 2.9, 2.5]}}}, "in_rev-vdW-DF2": {"apart": {"cyclo[CH2CH2CHCHCH2CHCHCH]*": "C to 1 Cu (×2)", "O*": "O to 3 Cu", "cyclo[CH2CHCHCH2CHCHCHCH]*": "C to 1 Cu (×6)", "OH*": "O to 3 Cu"}, "along_the_path": {"before": {"eV_against_the_top_on_the_structures_mesh": -0.34, "parting_C15–H16_Å": 1.1, "forming_H16–O20_Å": 2.05, "bonded": "C to 1 Cu (×2); O to 3 Cu"}, "top": {"eV_against_the_top_on_the_structures_mesh": 0.0, "parting_C15–H16_Å": 1.31, "forming_H16–O20_Å": 1.27, "bonded": "C to 1 Cu (×2); O to 3 Cu"}, "after": {"eV_against_the_top_on_the_structures_mesh": -0.55, "parting_C15–H16_Å": 2.3, "forming_H16–O20_Å": 0.98, "bonded": "O to 3 Cu"}}, "at_the_top": {"bonds_to_the_slab_Å": {"C1–Cu(s)": [2.36], "C3–Cu(s)": [2.21], "O20–Cu(s)": [1.94, 1.96, 1.97]}, "own_bonds_Å": {"C1–C3": 1.42, "C3–C5": 1.52, "C5–C8": 1.5, "C8–C10": 1.34, "C10–C12": 1.5, "C12–C15": 1.53, "C15–H16": 1.31, "C1–C18": 1.42, "C15–C18": 1.43}, "bader_charge_e": -0.89, "bader_charges_e": {"C1": -0.1, "C3": -0.11, "C5": 0.05, "C8": -0.07, "C10": -0.03, "C12": 0.06, "C15": -0.11, "C18": -0.06, "O20": -1.02}, "work_function_eV": {"clean": 5.02, "with_it": 4.03}, "d_band_centre_of_the_bonded_atoms_when_clean_eV": -2.44, "largest_move_of_a_slab_atom_Å": 0.23, "wavenumbers_cm-1": "1212i 52 59 78 107 138 167 199 241 275 281 307 346 382 488 507 525 610 658 701 723 749 783 820 833 881 903 927 943 967 1007 1035 1053 1144 1180 1189 1207 1228 1242 1258 1279 1306 1339 1370 1384 1408 1435 1437 1486 1640 2863 2876 2908 2932 2952 2968 2975 2982 3002 3032", "structure_Å": "C1 0.00 0.00 2.31; H2 1.05 -0.27 2.07; C3 -0.84 -1.14 2.32; H4 -0.26 -2.08 2.31; C5 -2.16 -1.33 3.05; H6 -1.95 -1.30 4.13; H7 -2.51 -2.36 2.83; C8 -3.27 -0.37 2.74; H9 -4.13 -0.78 2.17; C10 -3.34 0.90 3.17; H11 -4.19 1.51 2.86; C12 -2.30 1.54 4.04; H13 -2.78 2.35 4.61; H14 -1.92 0.81 4.77; C15 -1.12 2.16 3.28; H16 -1.69 2.79 2.28; H17 -0.69 3.03 3.80; C18 -0.10 1.37 2.67; H19 0.85 1.90 2.53; O20 -2.24 3.26 1.24; Cu(s) -0.98 -0.50 0.22; Cu(s) -2.29 1.72 0.02; Cu(s) -3.63 4.02 0.08; Cu(s) -0.93 4.04 0.04"}}, "run_times": ["a search for a fragment's poses with the learned potential PET-MAD (83 atoms): 756 s on 16 vCPUs (Intel Xeon).", "a search for a step's saddles with the learned potential PET-MAD (84 atoms): 1,061 s on 16 vCPUs (AMD EPYC).", "rev-vdW-DF2 search for a saddle and its ends in our DFT code, with the learned potential PET-MAD choosing the steps, 2 runs (84 atoms): 695 to 910 s each on 16 vCPUs (AMD EPYC, Intel Xeon).", "rev-vdW-DF2 relaxation of a slab in our DFT code (64 atoms): 33 s on 16 vCPUs (AMD EPYC).", "rev-vdW-DF2 single point on a slab in our DFT code, with a search for lower electronic states, 3 runs (64 to 84 atoms): 22 to 1,212 s each on 16 vCPUs (AMD EPYC, Intel Xeon).", "r²SCAN+rVV10 single point on a slab in our DFT code, with a search for lower electronic states, 2 runs (64 to 84 atoms): 210 to 622 s each on 16 vCPUs (AMD EPYC, Intel Xeon).", "optB88-vdW single point on a slab in our DFT code, with a search for lower electronic states, 2 runs (64 to 84 atoms): 73 to 94 s each on 16 vCPUs (Intel Xeon).", "RPBE single point on a slab in our DFT code, with a search for lower electronic states, 2 runs (64 to 84 atoms): 50 to 205 s each on 16 vCPUs (AMD EPYC, Intel Xeon).", "searches for saddles and their ends with a learned potential, and not DFT (84 atoms): 23 s on one shared H100.", "rev-vdW-DF2 force constants of an adsorbate by finite differences in our DFT code, 4 runs (84 atoms): 579 to 850 s each on 16 vCPUs (AMD EPYC, Intel Xeon)."]}